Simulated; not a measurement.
{"conductor": "Ta (bcc)", "boundary": "Σ65 (970)[001] symmetric tilt boundary", "disorientation_deg": 14.2, "series": ["The resistance of grain boundaries in Ta (bcc): symmetric tilt about [001]", "The resistance of the Σ65 (970)[001] symmetric tilt boundary in cubic conductors"], "method": "Landauer transmission at zero bias between two semi-infinite perfect crystals, from plane-wave PAW DFT in our DFT code, in r²SCAN, PBEsol, LAK (the meta-GGA of Lebeda, Aschebrock and Kümmel) and PBEsol+SOC (with spin–orbit coupling), all on one structure. The junction's potential comes from a slab of 202 atoms, with about 15 Å or more of each crystal, k-points that span 38 Å or more, a Gaussian smearing of 0.1 eV and no search for lower electronic states. Each crystal's potential comes from a bulk run of its own. The plane waves fade out smoothly around 330 eV in r²SCAN, 300 eV in PBEsol, 570 eV in LAK and 300 eV in PBEsol+SOC. The conductance per area, G, is averaged over the electrons' energies at 300 K, with the atoms at rest, and is summed over 621 inequivalent k-points in r²SCAN, which the program refined. With G₁ and G₂ the perfect crystals' ballistic conductances, the specific resistance is 1/G − (1/G₁ + 1/G₂)/2, a formula that takes the arriving electrons' directions to be randomised. 1 fΩ m² is 10⁻¹⁵ Ω m². In r²SCAN, PBEsol, LAK and PBEsol+SOC we left out the program's second self-consistent run, at 300 K and on refined k-points.", "structure_found_by": "The clean boundary is flat, ordered and at 0 K. 3,862 trials on interatomic potentials, ranked by the learned potential PET-MAD, proposed its forms. r²SCAN relaxed the best in a periodic bicrystal, whose boundaries are about 16 Å apart, and this is the lowest that ended soundly, or the simplest that ties with it. It was then set between two perfect crystals at r²SCAN's lattice, which were held at the offset of that bicrystal's grains, and r²SCAN relaxed the 29 Å between them again, in a slab with about 7 Å or more of each.", "tests": "On 15 ordered grain boundaries in 11 conductors, 25 Å of each crystal in the slab changed the resistance by at most 0.5%. Relaxing a region about 10 Å thicker around each of those boundaries changed its resistance by at most 2%. As a second code, SIESTA with TBtrans repeated 200 of our smaller ordered boundaries in PBEsol, on the same structures and by the same formula. Of those, 95 had a guest, and 183 were drawn at random. It gave no result on 2 more. Our DFT code's whole resistance differed from SIESTA's by a median 1.3%, and by at most 20%.", "lab_check": "This method missed its lab check. As a share of what measured polycrystals show for each boundary crossed, which is itself uncertain by up to twofold, the median resistance of clean coincidence boundaries was about 90% in Al, 20% in Cu and 20% in Ni. Against less certain measurements it was about 50% in Au and 80% in Mo. Aluminium's coherent twin resisted 9 times as much as in its one measurement, in each of two programs. Earlier studies by this method missed too, as real boundaries in bulk metals resisted more than the calculated ones.", "results": {"r²SCAN": {"specific_resistance_fOhm_m2": 0.503, "conductance_per_fOhm_m2": 0.9231, "perfect_crystal's_ballistic_conductance_per_fOhm_m2": 1.72, "percent_of_channels_reflected": 46.5, "program's_estimate_of_the_k_sum's_error_in_the_conductance_percent": 0.9}, "PBEsol": {"specific_resistance_fOhm_m2": 0.473, "conductance_per_fOhm_m2": 0.9629, "perfect_crystal's_ballistic_conductance_per_fOhm_m2": 1.77, "percent_of_channels_reflected": 45.6, "program's_estimate_of_the_k_sum's_error_in_the_conductance_percent": 0.9}, "LAK": {"specific_resistance_fOhm_m2": 0.551, "conductance_per_fOhm_m2": 0.8607, "perfect_crystal's_ballistic_conductance_per_fOhm_m2": 1.64, "percent_of_channels_reflected": 47.5, "program's_estimate_of_the_k_sum's_error_in_the_conductance_percent": 1.0}, "PBEsol+SOC": {"specific_resistance_fOhm_m2": 0.484, "conductance_per_fOhm_m2": 0.9505, "perfect_crystal's_ballistic_conductance_per_fOhm_m2": 1.76, "percent_of_channels_reflected": 46.0, "program's_estimate_of_the_k_sum's_error_in_the_conductance_percent": 0.9}}, "range_across_methods_as_percent_of_their_mean": 15.6, "resistivity_that_one_such_boundary_across_a_line_every_10_nm_would_add_uOhm_cm": {"r²SCAN": 5.03, "PBEsol": 4.73, "LAK": 5.51, "PBEsol+SOC": 4.84}, "copper_calculated_likewise": {"boundary": "Σ5 (210)[001] symmetric tilt boundary", "specific_resistance_fOhm_m2": {"r²SCAN": 0.142, "PBEsol": 0.14, "LAK": 0.146}, "this_boundary's_over_that": {"r²SCAN": 3.5, "PBEsol": 3.4, "LAK": 3.8}}, "the_boundary": {"about": "In r²SCAN, for the clean boundary in the periodic bicrystal. A bond joins atoms within 3.99 Å. An atom is disturbed if its neighbours lie, as a root mean square, over a tenth of the shortest bond from their places in either grain. The grains are distorted even in their middles, so the bicrystal's two boundaries interact. ", "lattice_constants_A": [3.305, 3.305, 3.305], "energy_J_m2": 0.947, "excess_volume_A3_per_A2": 0.13, "repeat's_area_A2": 62.3, "the_boundary's_plane_is": "a glide plane", "disturbed_atoms_per_nm2": 22.5, "net_bonds_missing_per_nm2": 0.0, "shortest_distances_A": {"bicrystal": {"Ta–Ta": 2.62}, "bulk": {"Ta–Ta": 2.86}}}, "its_electrons": {"method": "r²SCAN", "percent_reflected_at_0.15_eV_below_the_Fermi_level_at_it_and_0.15_eV_above": [48, 46, 46], "least_and_most_Bader_charge_e": {"between_the_crystals": {"Ta": [-0.13, 0.07]}, "in_the_lower_crystal": {"Ta": -0.01}}}, "structure": {"repeat_in_the_plane_A": [[3.3048, 0.0, 0.0], [-1.6524, 18.8404, 0.0]], "lower_crystal": {"fills_the_heights_below_A": 2.092, "vectors_A": [[3.3048, 0.0, 0.0], [1.6524, 18.8404, 0.0], [1.6524, 2.3188, 0.2899]], "atoms_A": [["Ta", 1.239, 3.551, 8.034]]}, "atoms_between_A": [["Ta", -0.41, 13.705, 2.232], ["Ta", 1.243, 16.019, 2.529], ["Ta", -0.411, 18.334, 2.819], ["Ta", 2.891, 1.814, 3.109], ["Ta", 1.235, 4.136, 3.398], ["Ta", -0.419, 6.453, 3.692], ["Ta", 1.234, 8.769, 3.979], ["Ta", -0.414, 11.093, 4.258], ["Ta", 1.246, 13.422, 4.551], ["Ta", -0.402, 15.737, 4.855], ["Ta", 1.249, 18.047, 5.145], ["Ta", 1.243, 1.525, 5.423], ["Ta", 2.884, 3.85, 5.715], ["Ta", 1.221, 6.166, 6.018], ["Ta", -0.433, 8.473, 6.302], ["Ta", 1.229, 10.798, 6.561], ["Ta", -0.407, 13.133, 6.861], ["Ta", 1.265, 15.449, 7.189], ["Ta", -0.382, 17.749, 7.481], ["Ta", 2.911, 1.23, 7.731], ["Ta", 1.233, 3.568, 8.024], ["Ta", -0.451, 5.884, 8.358], ["Ta", 1.19, 8.18, 8.633], ["Ta", -0.451, 10.502, 8.865], ["Ta", 1.236, 12.85, 9.149], ["Ta", -0.361, 15.165, 9.546], ["Ta", 1.313, 17.451, 9.819], ["Ta", 1.3, 0.931, 10.036], ["Ta", 2.904, 3.287, 10.301], ["Ta", 1.167, 5.603, 10.727], ["Ta", -0.52, 7.881, 10.971], ["Ta", 1.14, 10.199, 11.17], ["Ta", -0.451, 12.566, 11.393], ["Ta", 1.342, 14.887, 11.941], ["Ta", -0.258, 17.157, 12.166], ["Ta", 3.037, 0.633, 12.343], ["Ta", 1.301, 3.008, 12.525], ["Ta", 2.751, 5.345, 13.14], ["Ta", 1.028, 7.615, 13.337], ["Ta", -0.625, 9.92, 13.478], ["Ta", 1.102, 12.293, 13.583], ["Ta", -0.186, 14.657, 14.403], ["Ta", 1.535, 16.933, 14.555], ["Ta", 1.523, 0.398, 14.651], ["Ta", -0.211, 2.782, 14.716], ["Ta", 0.937, 5.18, 15.641], ["Ta", 2.527, 7.463, 15.739], ["Ta", 0.865, 9.773, 15.774], ["Ta", -0.776, 12.174, 15.785], ["Ta", 1.703, 2.754, 16.93], ["Ta", 0.039, 0.353, 16.942], ["Ta", 0.049, 16.883, 16.976], ["Ta", 1.764, 14.6, 17.074], ["Ta", 0.616, 12.202, 17.999], ["Ta", 2.349, 9.818, 18.064], ["Ta", 0.708, 7.512, 18.16], ["Ta", 2.292, 5.237, 18.312], ["Ta", 0.276, 2.873, 19.132], ["Ta", 1.854, 0.5, 19.237], ["Ta", -1.451, 17.035, 19.379], ["Ta", 0.272, 14.766, 19.575], ["Ta", 2.128, 12.428, 20.19], ["Ta", 0.558, 10.054, 20.372], ["Ta", 2.221, 7.737, 20.549], ["Ta", 0.516, 5.467, 20.774], ["Ta", 2.028, 3.146, 21.322], ["Ta", 0.313, 0.779, 21.546], ["Ta", 0.306, 17.302, 21.744], ["Ta", -1.311, 15.023, 21.989], ["Ta", 0.425, 12.707, 22.414], ["Ta", 2.126, 10.352, 22.679], ["Ta", 0.486, 8.031, 22.896], ["Ta", 2.118, 5.745, 23.169], ["Ta", 0.41, 3.429, 23.566], ["Ta", 2.027, 1.082, 23.851], ["Ta", -1.289, 17.6, 24.083], ["Ta", 0.375, 15.304, 24.357], ["Ta", 2.06, 12.988, 24.691], ["Ta", 0.433, 10.65, 24.984], ["Ta", 2.096, 8.329, 25.234], ["Ta", 0.439, 6.029, 25.526], ["Ta", 2.072, 3.713, 25.854], ["Ta", 0.403, 1.378, 26.154], ["Ta", 0.394, 17.894, 26.413], ["Ta", -1.257, 15.586, 26.697], ["Ta", 0.405, 13.27, 27.0], ["Ta", 2.069, 10.945, 27.293], ["Ta", 0.423, 8.627, 27.57], ["Ta", 2.077, 6.317, 27.86], ["Ta", 0.419, 4.002, 28.164], ["Ta", 2.064, 1.673, 28.457], ["Ta", -1.245, 18.189, 28.736], ["Ta", 0.407, 15.873, 29.024], ["Ta", 2.061, 13.556, 29.317], ["Ta", 0.412, 11.234, 29.606], ["Ta", 2.068, 8.914, 29.896], ["Ta", 0.417, 6.599, 30.186], ["Ta", 2.068, 4.284, 30.484]], "upper_crystal": {"fills_the_heights_above_A": 30.623, "vectors_A": [[-3.3048, 0.0, 0.0], [-1.6524, -18.8404, 0.0], [-1.6524, -2.3188, 0.2899]], "atoms_A": [["Ta", 0.413, 15.29, 24.391]]}}, "run_times": ["r²SCAN relaxation between two leads, in our DFT code (146 atoms): 633 s on 32 vCPUs (Intel Xeon).", "r²SCAN transmission in our DFT code (202 atoms): 426 s on one H100.", "PBEsol transmission in our DFT code (202 atoms): 370 s on one H100.", "LAK transmission in our DFT code (202 atoms): 359 s on one H100.", "PBEsol+SOC transmission in our DFT code (202 atoms): 2,396 s on one H100."]}